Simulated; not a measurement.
{"formula": "Rb3Ca2PuO6", "space_group": "C2/m", "property": "band gap", "method": {"name": "HSE06, without phonons or spin–orbit coupling", "program": "dft", "known_error": "We have no test on such magnets, and in our tests on four magnetic dioxides of actinides HSE06 missed the measured gap by 0.3 eV on average."}, "notes": ["Whether the gap is direct is judged in the zone of the magnetic cell, which is twice as large as the crystal's primitive cell and folds its bands.", "Spin–orbit coupling, which is left out, splits a partly filled f shell, and may change this gap markedly.", "The remaining notes are on the crystal's structure and ground state.", "A partly filled 5f shell has several states in r²SCAN, and a calculation can end in one that is up to 0.1 eV per atom above the lowest, with another gap and another ranking of the magnetic orders.", "r²SCAN puts the filled 5f levels of plutonium too high and the empty ones too low, so the real gap may be much wider than r²SCAN's, as it was by 1.5 to 2 eV in our tests of three dioxides.", "r²SCAN can choose the wrong magnetic order, or give one to a crystal that really has none."], "caution": "The crystal's structure or ground state is in some doubt; see the notes after the results.", "values": {"band_gap_eV": 3.16, "gap_type": "indirect", "least_direct_gap_eV": 3.2, "band_gap_with_spin_orbit_eV": null}, "structure": {"cell": {"a": 6.054, "b": 10.478, "c": 6.771, "beta": 107.26}, "sites": [["Rb", "2a", 0, 0, 0], ["Rb", "4g", 0, 0.3275, 0], ["Ca", "4h", 0, 0.1664, 0.5], ["Pu", "2d", 0, 0.5, 0.5], ["O", "4i", 0.2565, 0, 0.6805], ["O", "8j", 0.2115, 0.3481, 0.6778]], "relaxed_in": "r²SCAN", "starting_structure": "a calculated one from the Alexandria database"}, "ground_state": {"method": "r²SCAN", "program": "dft", "energy_above_hull_meV_per_atom": 0, "band_gap_eV": 1.37, "band_gap_with_spin_orbit_eV": 1.33, "magnetic_order": "antiferromagnetic"}, "notes_on_the_results": {"notes": ["HSE06 with spin–orbit coupling isn't set up here for magnets. The change that the coupling makes in r²SCAN would leave a gap of 3.12 eV, but what it does to this partly filled shell there needn't hold in HSE06.", "The remaining notes are on the crystal's structure and ground state.", "The ground state's moments on plutonium are the spins alone, without the orbital moments that spin–orbit coupling brings. The real moments on plutonium, and their order, may be quite different, or they may vanish."]}, "run_times": {"this_property": ["HSE06 single point with band energies, 2 runs (24 atoms, 18 k-points, bands at 6 k-points, spin-polarised): 27 to 42 min each on 16 vCPUs (Intel Xeon).", "PBEsol+U single point, 2 runs (24 atoms, 8 k-points, spin-polarised): 13 to 46 s each on 4 vCPUs (AMD EPYC).", "PBEsol+U single point (24 atoms, 8 k-points, spin-polarised): 2.0 min on 16 vCPUs (Intel Xeon).", "PBEsol+U search for the lowest filling of the orbitals (24 atoms, 8 k-points, spin-polarised, light settings): 3.3 min on 4 vCPUs (AMD EPYC).", "HSE06 single point with band energies, with its SCF unconverged (24 atoms, 18 k-points, bands at 6 k-points, spin-polarised): 1.8 min on 16 vCPUs (AMD EPYC).", "Together these used 20 vCPU-hours."]}}